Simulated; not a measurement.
{"formula": "Sc4MgAgGa2", "space_group": "R-3m", "property": "plasma frequency and Fermi velocity", "method": {"name": "r²SCAN", "program": "The DFT code and BoltzTraP2 26.3.1", "known_error": "In our tests on 28 metals, its plasma frequencies missed the measured ones by 13% in the median and were mostly too high, most of all in the magnets Fe and FeSn, at 1.7 and 2.6 times the measured."}, "notes": ["BoltzTraP2 interpolated the bands from 396 irreducible k-points. The sums over the Fermi surface are at 300 K, without spin–orbit coupling. The plasma frequency is Drude's, unscreened. All electrons are taken to have one mean free path λ, which isn't calculated. Correlations that make electrons heavier are left out."], "structure": {"cell": {"a": 4.816, "c": 23.671}, "sites": [["Sc", "6c", 0, 0, 0.1288], ["Sc", "6c", 0, 0, 0.3795], ["Mg", "3a", 0, 0, 0], ["Ag", "3b", 0, 0, 0.5], ["Ga", "6c", 0, 0, 0.2552]], "relaxed_in": "r²SCAN", "starting_structure": "a calculated one from the Alexandria database"}, "values": {"plasma_frequency_eV": 2.58, "rms_fermi_velocity_1e5_m_per_s": 2.53, "resistivity_times_mean_free_path_1e-16_ohm_m2": 20.1, "lowest_plasma_frequency_eV": 2.57, "highest_plasma_frequency_eV": 2.62, "resistivity_times_mean_free_path_along_best_axis_1e-16_ohm_m2": 19.6, "resistivity_times_mean_free_path_along_worst_axis_1e-16_ohm_m2": 21.2}, "ground_state": {"method": "r²SCAN", "program": "dft", "energy_above_hull_meV_per_atom": 34, "magnetic_order": "none"}, "notes_on_the_results": {"notes": ["The plasma frequency is 2.57 eV in the ab plane and 2.62 along c, with a root mean square of 2.58. On their own k-mesh, these sums have 0.79 states per eV and atom at the Fermi level.", "The resistivity times λ is 19.6 × 10⁻¹⁶ Ω m² in the ab plane and 21.2 along c, with a harmonic mean of 20.1."]}, "run_times": {"this_property": ["r²SCAN single point with band energies, 2 runs (8 atoms, 256 k-points): 15 s (bands at 58 k-points) and 22 s (bands at 144 k-points) on 4 vCPUs (AMD EPYC).", "r²SCAN single point with band energies, 3 runs (8 atoms, 256 k-points): from 9 s (bands at 396 k-points) to 11 s (bands at 320 k-points) on 16 vCPUs (AMD EPYC), summing to 30 s.", "BoltzTraP2, band interpolation and Boltzmann transport, 3 runs (8 atoms, 5 bands): from 3 s (58 irreducible k-points) to 4 s (396 irreducible k-points) on 4 vCPUs (AMD EPYC), summing to 10 s.", "Together these used 11 vCPU-minutes."]}}